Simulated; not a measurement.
{"formula": "CaBiO(CO3)F", "space_group": "Pcca", "property": "electric field gradients and quadrupole couplings", "method": {"name": "r²SCAN", "program": "dft", "known_error": "In our tests on 74 crystals, 83 quadrupole couplings of various elements lay typically 10% from the measured ones, and within 25% four times in five, though small ones can be far off."}, "notes": ["The gradients are for atoms at rest. Vzz is the tensor's principal value of largest size. A coupling is the size of eQVzz/h, for the isotope's tabulated quadrupole moment Q (Stone, IAEA, INDC(NDS)-0833, 2021, and for Bi arXiv:2503.19488). A site's number counts its element's sites in the structure's order. The gradients are calculated with harder PAW data than usual, which can change the gradients at elements other than Bi by about a tenth.", "Spin–orbit coupling is left out, which can move the gradients at and beside Bi. In our tests it moved some heavy elements' by next to nothing, and Bi's in Bi₂Se₃ by over half.", "The remaining notes are on the crystal's structure and ground state.", "With spin–orbit coupling a gap in r²SCAN is usually too narrow, so it needn't be nearer the real one than the gap without."], "caution": "Some of these results are doubtful; see the notes after them.", "structure": {"cell": {"a": 5.354, "b": 13.591, "c": 5.359}, "sites": [["Ca", "4c", 0, 0.4006, 0.25], ["Bi", "4c", 0, 0.0945, 0.25], ["C", "4c", 0, 0.7439, 0.25], ["O", "4c", 0, 0.8406, 0.25], ["O", "4d", 0.25, 0, 0.0027], ["O", "8f", 0.1482, 0.3007, 0.8973], ["F", "4e", 0.25, 0.5, 0.0125]], "relaxed_in": "r²SCAN", "starting_structure": "a measured one from the Crystallography Open Database"}, "values": {"sites": {"Ca": {"Vzz_1e21_V_per_m2": -0.82, "asymmetry": 0.06, "isotope": "43Ca", "quadrupole_coupling_size_MHz": 0.812, "highest_NQR_line_MHz": 0.174}, "Bi": {"Vzz_1e21_V_per_m2": -27.9, "asymmetry": 0.15, "Vzz_axis": "along b", "isotope": "209Bi", "quadrupole_coupling_size_MHz": 285, "highest_NQR_line_MHz": 47.4}, "C": {"Vzz_1e21_V_per_m2": 4.3, "asymmetry": 0.24}, "O1": {"Vzz_1e21_V_per_m2": 10.6, "asymmetry": 0.91, "isotope": "17O", "quadrupole_coupling_size_MHz": 6.55, "highest_NQR_line_MHz": 1.76}, "O2": {"Vzz_1e21_V_per_m2": 0.54, "asymmetry": 0.11, "isotope": "17O", "quadrupole_coupling_size_MHz": 0.336, "highest_NQR_line_MHz": 0.101}, "O3": {"Vzz_1e21_V_per_m2": -12.1, "asymmetry": 0.93, "isotope": "17O", "quadrupole_coupling_size_MHz": 7.47, "highest_NQR_line_MHz": 2.0}, "F": {"Vzz_1e21_V_per_m2": 1.18, "asymmetry": 0.19}}}, "ground_state": {"method": "r²SCAN", "program": "dft", "energy_above_hull_meV_per_atom": 0, "magnetic_order": "none"}, "notes_on_the_results": {"notes": ["By Löwdin's projections, Bi's p orbital along the axis of Vzz holds 0.60 electrons, and the two across it 0.50 each on average. These counts move charge from anions to cations, so they compare only between sites with like neighbours, and to about 0.03 electron. In our tests an imbalance of under 0.2 electron followed the gradient poorly.", "Where the asymmetry is near 1, Vzz's sign and axis say little.", "The remaining notes are on the crystal's structure and ground state.", "Without spin–orbit coupling, a wide gap in r²SCAN of an oxide of Bi is typically within about 10% of the measured edge of absorption."]}, "run_times": {"this_property": ["r²SCAN single point with electric field gradients (32 atoms, 100 k-points, 800 eV cutoff): 23 s on 16 vCPUs (AMD EPYC).", "r²SCAN single point (32 atoms, 100 k-points): 12 s on 16 vCPUs (AMD EPYC).", "Together these used 9.3 vCPU-minutes."]}}